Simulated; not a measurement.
{"formula": "La2Ag3Al4Sn", "space_group": "P-4m2", "property": "relaxed structure and formation energy", "method": {"name": "r²SCAN", "program": "dft", "known_error": "On alloys and other crystals with few anions or none in our tests, it missed measured formation enthalpies by 0.05 eV per atom and volumes by 1.5% on average. Its competing phases and elements may have used any of our builds. Put on one zero, their energies agreed within 0.13 meV per atom in nine of ten, but about one magnetic run in fifty ended in another state."}, "notes": ["A learned potential took the relaxation's first steps, and DFT finished it. No distortion of lower symmetry was looked for, except any that an order of spins or orbitals brings, so the crystal may be unstable against one.", "The values with spin–orbit coupling rest on a further run, with no atom moved. All the others leave it out.", "The hull is built from a list of measured and predicted phases of these elements, in the same method. Most of those were relaxed by a learned potential and then loosely by DFT, which in a few left the potential's cell as it was.", "In our tests the cohesive energies of 22 transition metals missed by 0.4 eV per atom on average, and a compound carries its elements' errors in proportion.", "The states at the Fermi level are averaged over about 0.1 eV.", "A label such as Ag1 counts that element's sites, in the structure's order.", "The formation energy is relative to double hcp La, fcc Ag, fcc Al and grey Sn.", "Our list of phases has no other structure of this formula, so none was compared.", "r²SCAN puts grey tin, the reference for Sn, about 0.1 eV per atom too far below white tin, the metal (against the real difference in Mehl et al., arXiv:2010.07168). So a metal's formation energy can be about 0.1 eV too high for each Sn atom, as our fit to measured intermetallics also finds, with a wide scatter. That changes its energy above the hull only where elemental Sn is a competing phase."], "structure": {"cell": {"a": 4.453, "c": 11.025}, "sites": [["La", "2g", 0, 0.5, 0.2576], ["Ag", "1a", 0, 0, 0], ["Ag", "2g", 0, 0.5, 0.6252], ["Al", "1c", 0.5, 0.5, 0.5], ["Al", "1d", 0, 0, 0.5], ["Al", "2g", 0, 0.5, 0.8528], ["Sn", "1b", 0.5, 0.5, 0]], "relaxed_in": "r²SCAN", "before_relaxation": {"source": "a calculated one from the Alexandria database", "space_group": "P-4m2", "cell": {"a": 4.461, "c": 11.124}, "sites": [["La", "2g", 0, 0.5, 0.2555], ["Ag", "1a", 0, 0, 0], ["Ag", "2g", 0, 0.5, 0.6258], ["Al", "1c", 0.5, 0.5, 0.5], ["Al", "1d", 0, 0, 0.5], ["Al", "2g", 0, 0.5, 0.8522], ["Sn", "1b", 0.5, 0.5, 0]]}}, "values": {"formation_energy_eV_per_atom": -0.428, "energy_above_hull_meV_per_atom": 54, "cohesive_energy_eV_per_atom": 3.84, "band_gap_eV": 0.0, "states_at_fermi_level_per_eV_per_atom": 0.37, "unenhanced_sommerfeld_coefficient_mJ_per_K2_per_mol_of_atoms": 0.87, "density_g_per_cm3": 6.29, "volume_Å3_per_atom": 21.86, "magnetic_order": "none", "formation_energy_with_spin_orbit_eV_per_atom": -0.431, "band_gap_with_spin_orbit_eV": 0.0, "states_at_fermi_level_with_spin_orbit_per_eV_per_atom": 0.37, "dimensions_of_bonding": 3, "is_polar": false, "nearest_neighbours_Å": {"Ag–Al": 2.51, "Al–Sn": 2.76, "La–Al": 3.38}, "neighbours": {"La": "8 Al (4 at 3.38 and 4 at 3.48 Å), 6 Ag (4 at 3.40 and 2 at 3.61 Å) and 2 Sn at 3.61 Å", "Ag1": "4 Al at 2.76 Å, 4 Sn at 3.15 Å and 4 La at 3.61 Å [distorted cuboctahedron]", "Ag2": "5 Al (1 at 2.51 and 4 at 2.62 Å) and 4 La at 3.40 Å", "Al1 and Al2": "4 Ag at 2.62 Å, 4 Al at 3.15 Å and 4 La at 3.48 Å", "Al3": "3 Ag (1 at 2.51 and 2 at 2.76 Å), 2 Sn at 2.76 Å and 4 La at 3.38 Å", "Sn": "4 Al at 2.76 Å, 4 Ag at 3.15 Å and 4 La at 3.61 Å [distorted cuboctahedron]"}, "lowest_mixture_of_other_formulas": [{"formula": "LaAg2Al3", "space_group": "P6/mmm", "share_of_atoms": 0.543, "formation_energy_eV_per_atom": -0.414, "structure_is_from": "Alexandria"}, {"formula": "LaAgAl3", "space_group": "Cmcm", "share_of_atoms": 0.214, "formation_energy_eV_per_atom": -0.469, "structure_is_from": "Alexandria"}, {"formula": "La3Ag4Sn4", "space_group": "Immm", "share_of_atoms": 0.209, "formation_energy_eV_per_atom": -0.645, "structure_is_from": "the Materials Project"}, {"formula": "La2Sn5", "space_group": "Cmmm", "share_of_atoms": 0.033, "formation_energy_eV_per_atom": -0.641, "structure_is_from": "the Materials Project"}], "energy_above_that_mixture_meV_per_atom": 54}, "notes_on_the_results": {"notes": ["No lower state came from starting with parallel or opposed spins."]}, "run_times": {"relaxation_and_ground_state": ["The learned potential PET-MAD, first guess at the structure, which DFT may not use (10 atoms): 10 s on 4 vCPUs (AMD EPYC).", "r²SCAN single point, 9 runs: from 10 s (10 atoms, 144 k-points, light settings) to 48 s (20 atoms, 72 k-points, spin-polarised, light settings) on 4 vCPUs (AMD EPYC), summing to 3.6 min.", "r²SCAN single point, 2 runs (20 atoms, 72 k-points, spin-polarised, light settings): 22 s each on 16 vCPUs (AMD EPYC).", "r²SCAN relaxation (10 atoms, 196 k-points, 5 steps): 10 s on 16 vCPUs (AMD EPYC).", "r²SCAN single point with band energies (10 atoms, 196 k-points, bands at 121 k-points): 13 s on 16 vCPUs (AMD EPYC).", "r²SCAN single point with density of states (10 atoms, 147 k-points, 1,176-point k-mesh for the density of states): 15 s on 16 vCPUs (AMD EPYC).", "r²SCAN+SOC single point with density of states (10 atoms, 147 k-points, 1,176-point k-mesh for the density of states): 31 s on 16 vCPUs (AMD EPYC).", "Together these used 45 vCPU-minutes."]}}